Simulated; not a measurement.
{"property": "energy of a planar fault", "host": "GaP", "host_structure": "wurtzite", "fault": "inversion domain boundary of the type IDB* on (1 1 -2 0)", "series": ["The inversion domain boundary of the type IDB* on (1 1 -2 0) in wurtzite crystals", "Planar faults in wurtzite GaP"], "definition": "The energy is the excess over the perfect crystal, for each unit of the fault's area. The two elements change places across the boundary, and one side is shifted by c/2, so that as built no like atoms bond.", "method": "r²SCAN, with plane waves and PAW, in a periodic cell of 120 atoms with no vacuum, and two boundaries in its 58 Å. The learned potential PET-MAD relaxed 4 shaken starts, and 4 in cells doubled in the plane. r²SCAN relaxed the ideal structure, the potential's lowest and a shake of the best, with the atoms and the cell's third vector free. No atom was added or removed. The plane waves faded out smoothly about a cutoff of 360 eV, with Gaussian smearing of 0.01 eV, and energies are taken to zero width. It was relaxed on 4×4×1 k-points, and its energy is on 7×7×1. The DFT code's search for lower electronic states ran on each final structure, and included magnetic ones. HSE06, PBEsol and LDA repeated it as single points on r²SCAN's structures, at 300, 300 and 300 eV. The structures were scaled by 0.997 for PBEsol and 0.989 for LDA, which brings the pure host to that functional's own volume. HSE06 took the coarser mesh, and its energies add r²SCAN's change from that to the finer one. TASK gave band edges alone. There is no spin–orbit coupling, and no vibration or temperature. Neighbours are listed out to 2.88 Å, or to 1.22 times the nearest one's distance if that is more.", "known_errors": "Boundaries of this sort haven't been checked against measurements. Cells half as long again moved 14 faults' energies by 1.2 mJ/m² (0.5%) on average, and at most by 9 (2.5%). A search with about three times the starts changed none of 19 boundaries drawn at random.", "fault_energy_mJ_per_m2": {"r2SCAN": 297, "HSE06": 289, "PBEsol": 283, "LDA": 306}, "agreement": "The methods agree on the sign. They span 23, or 8% of their mean size.", "band_edges": {"about": "These are one-electron levels of the repeated cell, with no exciton. Each shift is from the perfect crystal's edge, aligned by the atoms' potentials midway between faults, and a narrowing over the gap means that the bands overlap. r²SCAN looked for the edges at the crystal's valleys and along lines of the plane's zone, and the other functionals took its best k-points, which are in the cell's first two reciprocal vectors. A share is a level's within 4 Å of a fault's middle, where 27% of the atoms lie. A level that the fault binds weakly or repels depends on the faults' spacing. A shift away from the gap comes from the repetition, and a lone fault has none. Against 12 measured falls of an exciton's energy at stacking faults, HSE06's narrowing had a median error of 23% (0.03 eV). It was within 15% for six of seven faults in 4H-SiC and 78% too large for the (4,1) fault, and 31 to 52% too small in GaN, ZnO and GaAs. Other boundaries' levels weren't checked. Cells half as long again moved five narrowings by 0.02 eV (14%) on average, and more than doubled 3C-SiC's, which is polar.", "HSE06": {"perfect_gap_eV": 2.176, "narrowing_eV": -0.004, "last_filled_level": {"shift_eV": -0.014, "share_near_a_fault": 0.22, "k_in_the_plane": [0.0, 0.0]}, "first_empty_level": {"shift_eV": -0.01, "share_near_a_fault": 0.28, "k_in_the_plane": [0.0, 0.0]}}, "r2SCAN": {"perfect_gap_eV": 1.741, "narrowing_eV": 0.0, "last_filled_level": {"shift_eV": -0.012, "share_near_a_fault": 0.22, "k_in_the_plane": [0.0, 0.0]}, "first_empty_level": {"shift_eV": -0.013, "share_near_a_fault": 0.29, "k_in_the_plane": [0.0, 0.0]}}, "TASK": {"perfect_gap_eV": 2.324, "narrowing_eV": 0.019, "last_filled_level": {"shift_eV": -0.013, "share_near_a_fault": 0.22, "k_in_the_plane": [0.0, 0.0]}, "first_empty_level": {"shift_eV": -0.031, "share_near_a_fault": 0.32, "k_in_the_plane": [0.0, 0.0]}}, "agreement_on_the_narrowing": "A method is within 0.01 of zero, so the sign is unsure. They span 0.023, or 300% of their mean size."}, "at_the_fault_r2SCAN": {"energy_for_each_cell_of_the_plane_meV": 781.0, "area_of_that_cell_ang2": 42.18, "on_the_coarser_mesh_mJ_per_m2": 296, "expansion_along_the_normal_ang": 0.086, "nearest_inequivalent_atoms": [{"element": "Ga", "height_ang": -4.85, "neighbours_ang": "3 P at 2.358, 1 P at 2.368", "bader_charge_e": 0.93}, {"element": "P", "height_ang": -4.84, "neighbours_ang": "3 Ga at 2.358, 1 Ga at 2.368", "bader_charge_e": -0.93}, {"element": "Ga", "height_ang": -2.93, "neighbours_ang": "2 P at 2.348, 2 P at 2.358", "bader_charge_e": 0.93}, {"element": "P", "height_ang": -2.93, "neighbours_ang": "2 Ga at 2.349, 2 Ga at 2.357", "bader_charge_e": -0.92}, {"element": "Ga", "height_ang": -1.05, "neighbours_ang": "1 P at 2.331, 1 P at 2.347, 1 P at 2.368, 1 P at 2.377", "bader_charge_e": 0.93}, {"element": "P", "height_ang": -1.03, "neighbours_ang": "1 Ga at 2.331, 1 Ga at 2.346, 1 Ga at 2.368, 1 Ga at 2.377", "bader_charge_e": -0.94}]}, "starts_on_the_coarser_mesh_r2SCAN": [{"start": "the ideal structure", "atoms": 120, "energy_mJ_per_m2": 296, "sideways_move_from_the_ideal_ang": 0.16, "ended": "as the one given"}, {"start": "the potential's lowest", "atoms": 120, "energy_mJ_per_m2": 296, "sideways_move_from_the_ideal_ang": 0.16}, {"start": "a shake of the best", "atoms": 120, "energy_mJ_per_m2": 296, "sideways_move_from_the_ideal_ang": 0.15}], "perfect_crystal_r2SCAN": {"space_group": "P6_3mc (186)", "unstrained_cell_to_which_the_indices_refer": {"a_ang": 3.842, "b_ang": 3.842, "c_ang": 6.338, "alpha": 90.0, "beta": 90.0, "gamma": 120.0}, "bulk_modulus_at_fixed_shape_and_sites_GPa": 88, "unstrained_gap_eV": 1.74, "atoms": [{"element": "Ga", "neighbours_ang": "3 P at 2.358, 1 P at 2.369", "bader_charge_e": 0.93}, {"element": "P", "neighbours_ang": "3 Ga at 2.358, 1 Ga at 2.369", "bader_charge_e": -0.93}]}, "structure_r2SCAN": {"space_group": "Pnma (62)", "cell_ang": [[6.338, 0.0, 0.0], [0.0, 6.655, 0.0], [0.0, 0.0, 57.807]], "atoms_ang": ["Ga 6.249 1.109 0.872", "Ga 3.081 5.546 0.872", "P 3.881 1.109 0.872", "P 0.712 5.546 0.872", "Ga 6.249 4.436 2.793", "Ga 3.080 2.219 2.793", "P 3.880 4.437 2.793", "P 0.711 2.218 2.793", "Ga 6.250 1.109 4.714", "Ga 3.081 5.547 4.714", "P 3.881 1.110 4.715", "P 0.712 5.546 4.715", "Ga 6.250 4.436 6.636", "Ga 3.081 2.219 6.636", "P 3.881 4.438 6.636", "P 0.712 2.218 6.636", "Ga 6.248 1.105 8.555", "Ga 3.080 5.550 8.555", "P 3.880 1.111 8.558", "P 0.711 5.544 8.558", "Ga 6.245 4.425 10.475", "Ga 3.076 2.230 10.475", "P 3.890 4.436 10.469", "P 0.721 2.220 10.469", "Ga 6.246 1.075 12.350", "Ga 3.077 5.580 12.350", "P 3.879 1.114 12.376", "P 0.710 5.541 12.376", "P 3.239 4.442 14.430", "P 6.408 2.214 14.430", "Ga 0.871 4.403 14.455", "Ga 4.040 2.252 14.455", "P 3.228 1.108 16.336", "P 6.397 5.547 16.336", "Ga 0.872 1.097 16.331", "Ga 4.041 5.558 16.331", "P 3.237 4.439 18.247", "P 6.406 2.216 18.247", "Ga 0.869 4.433 18.251", "Ga 4.038 2.222 18.251", "P 3.237 1.110 20.170", "P 6.406 5.545 20.170", "Ga 0.868 1.109 20.169", "Ga 4.037 5.547 20.169", "P 3.237 4.437 22.091", "P 6.406 2.218 22.091", "Ga 0.868 4.436 22.091", "Ga 4.037 2.219 22.091", "P 3.237 1.110 24.012", "P 6.406 5.546 24.012", "Ga 0.868 1.109 24.012", "Ga 4.037 5.547 24.012", "P 3.237 4.437 25.934", "P 6.406 2.218 25.934", "Ga 0.868 4.436 25.934", "Ga 4.037 2.219 25.934", "P 3.237 1.110 27.855", "P 6.406 5.546 27.855", "Ga 0.868 1.109 27.855", "Ga 4.037 5.546 27.855", "P 3.237 4.437 29.776", "P 6.406 2.218 29.776", "Ga 0.868 4.436 29.776", "Ga 4.037 2.219 29.776", "P 3.237 1.110 31.697", "P 6.406 5.546 31.697", "Ga 0.868 1.109 31.697", "Ga 4.037 5.547 31.697", "P 3.237 4.437 33.618", "P 6.406 2.218 33.618", "Ga 0.868 4.436 33.618", "Ga 4.037 2.219 33.618", "P 3.237 1.110 35.539", "P 6.406 5.545 35.539", "Ga 0.868 1.109 35.540", "Ga 4.037 5.547 35.540", "P 3.237 4.439 37.462", "P 6.406 2.216 37.462", "Ga 0.869 4.433 37.459", "Ga 4.038 2.222 37.459", "P 3.228 1.108 39.373", "P 6.397 5.547 39.373", "Ga 0.872 1.097 39.379", "Ga 4.041 5.558 39.379", "P 3.239 4.442 41.279", "P 6.408 2.214 41.279", "Ga 0.871 4.403 41.254", "Ga 4.040 2.252 41.254", "Ga 6.246 1.075 43.359", "Ga 3.077 5.580 43.359", "P 3.879 1.114 43.334", "P 0.710 5.541 43.334", "Ga 6.245 4.425 45.235", "Ga 3.076 2.230 45.235", "P 3.890 4.436 45.240", "P 0.721 2.220 45.240", "Ga 6.248 1.105 47.155", "Ga 3.080 5.550 47.155", "P 3.880 1.111 47.151", "P 0.711 5.544 47.151", "Ga 6.250 4.436 49.073", "Ga 3.081 2.219 49.073", "P 3.881 4.438 49.074", "P 0.712 2.218 49.074", "Ga 6.250 1.109 50.995", "Ga 3.081 5.547 50.995", "P 3.881 1.110 50.995", "P 0.712 5.546 50.995", "Ga 6.249 4.436 52.916", "Ga 3.080 2.219 52.916", "P 3.880 4.437 52.916", "P 0.711 2.218 52.916", "Ga 6.249 1.109 54.837", "Ga 3.081 5.546 54.837", "P 3.881 1.109 54.837", "P 0.712 5.546 54.837", "Ga 6.249 4.436 56.758", "Ga 3.080 2.219 56.758", "P 3.880 4.437 56.758", "P 0.711 2.218 56.758"]}, "run_times": ["r²SCAN relaxation of the perfect crystal, in the DFT code (4 atoms): 10 s on 8 vCPUs (AMD EPYC).", "a search of a boundary's structures on the learned potential PET-MAD (120 atoms): 79 s on 16 vCPUs (AMD EPYC).", "r²SCAN relaxation of a fault, with single points of it and of the perfect crystal, in the DFT code (120 atoms): 2,100 s on 16 vCPUs (AMD EPYC 9755).", "HSE06 single points on r²SCAN's structures, in the DFT code (120 atoms): 53 s on one H100.", "PBEsol search for the perfect crystal's volume, in the DFT code (4 atoms): 21 s on 8 vCPUs (Intel Xeon).", "PBEsol single points on r²SCAN's structures, in the DFT code, 2 runs (120 atoms): 153 to 154 s each on 16 vCPUs (AMD EPYC, Intel Xeon).", "LDA search for the perfect crystal's volume, in the DFT code (4 atoms): 18 s on 8 vCPUs (Intel Xeon).", "LDA single points on r²SCAN's structures, in the DFT code, 2 runs (120 atoms): 81 to 101 s each on 16 vCPUs (AMD EPYC, Intel Xeon).", "TASK single points on r²SCAN's structures, in the DFT code (120 atoms): 17 s on one H100.", "TASK single points on r²SCAN's structures, in the DFT code (120 atoms): 433 s on 16 vCPUs (AMD EPYC)."]}